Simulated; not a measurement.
{"fragment": "CH3CH2CH2CH3", "formula": "C4H10", "face": "W(110)", "about": "Part of a network of reactions for the thermal atomic layer deposition of W on itself. The slab was cut from the crystal at rev-vdW-DF2's lattice (a = 3.172 Å), and is 6.7 Å thick, with its lowest 50% of atoms held. In rev-vdW-DF2's tests of this slab with Cl, CO and an adatom, a finer k-mesh than the energies' moved an energy of adsorption by up to 0.04 eV (2.1%), a wider cell (where the site was the same) by 0.010 eV (0.5%), and more held layers by 0.02 eV (0.8%), where the percentages are of those energies' mean size.", "method": "Plane-wave PAW DFT. rev-vdW-DF2 made the structures and vibrations, from starts that learned potentials proposed, and r²SCAN+rVV10, optB88-vdW and RPBE are single points on those structures. optB88-vdW is close kin to rev-vdW-DF2, so their agreement shows little, and RPBE has no dispersion, so it binds large fragments too weakly. A star marks what is adsorbed. Each fragment is alone in its cell on a clean face, where a film that grows is crowded and rough. Energies are electronic, with no zero-point energy unless they say so. The slab is W64, with its lowest 32 atoms held, in a cell of 1.14 nm² by 25 Å, with a dipole correction. Its k-mesh is 3×3 for structures and 3×3 for energies, which are extrapolated from a Gaussian smearing of 0.2 eV. Each energy had a search for lower electronic states. rev-vdW-DF2's also tested for a magnet, and the other methods have spin only where it found one. Free molecules and solids were relaxed in rev-vdW-DF2 too, in cells and meshes of their own, and each method has one cutoff for them and the slab. Atoms count as bonded within 1.22 times the sum of their covalent radii plus 0.1 Å, and hollows of different stacking aren't told apart. Wavenumbers are with the slab held still, so by the reduced mass the stretch of a bond to one of its atoms is too low, by up to about half where that atom is much the lighter.", "search": "The learned potential PET-MAD relaxed 112 starts, which were made by docking it at random sites. It then tried 64 changes to the lowest. Another learned potential relaxed 144 more starts. DFT relaxed 4 of the proposed structures.", "known_errors": ["Against 9 binding energies of H, O and small molecules on Ru, Rh and Ir, derived from measurements, the mean absolute error was 0.33 eV (29% of the mean size) in rev-vdW-DF2, 0.49 (43%) in r²SCAN+rVV10, 0.33 (29%) in optB88-vdW and 0.29 (25%) in RPBE. In rev-vdW-DF2, all of them were too strong. RPBE's error is mostly that of NH₃ and two alkanes, which it binds too weakly or not at all. In rev-vdW-DF2, 7 differences between them of over 0.2 eV (0.61 on average) were 25% off, and 100% had the right sign. So rev-vdW-DF2 missed our pass mark (0.2 eV and 25%, with differences under 50% off and 85% right in sign). Trends between faces are barely tested. No measured case had a halogen, a precursor or a large ligand, or was on Mo or a compound.", "A random 75 early fragments were searched again, about three times as hard and from another seed. In rev-vdW-DF2 that found a state over 0.1 eV lower (3% of a mean formation energy) in 6 of them, by at most 0.8 eV. The larger ones among them had had about 50 to 65 starts on PET-MAD, where later ones have 112."], "adsorption_energy_eV": {"reaction": "CH3CH2CH2CH3(g) → CH3CH2CH2CH3*", "rev-vdW-DF2": -0.48, "r²SCAN+rVV10": -0.6, "optB88-vdW": -0.55, "RPBE": 0.35, "range": "0.95 eV, 192% of their mean size (0.12 eV without RPBE)", "signs": "differ, but only by RPBE's"}, "formation_energy_eV": {"reaction": "4 CH4(g) → CH3CH2CH2CH3* + 3 H2(g)", "rev-vdW-DF2": 1.47, "r²SCAN+rVV10": 1.62, "optB88-vdW": 1.41, "RPBE": 2.74, "range": "1.33 eV, 73% of their mean size (0.21 eV without RPBE)", "signs": "agree"}, "desorption": {"about": "Whole, by detailed balance with an ideal gas, assuming that every collision sticks with no barrier, on 15 sites a nm². It may react sooner. The adsorbate's atoms vibrate harmonically on a rigid slab, with imaginary modes and those under 50 cm⁻¹ raised to that, which understates the entropy of what is loosely bound.", "°C": [200, 300, 400], "rev-vdW-DF2_zero_point_change_on_adsorbing_eV": -0.05, "free_energy_of_adsorption_at_10_Pa_eV": {"rev-vdW-DF2": [0.64, 0.87, 1.1], "r²SCAN+rVV10": [0.52, 0.76, 0.98], "optB88-vdW": [0.57, 0.8, 1.03]}, "log10_rate_constant_per_s": {"rev-vdW-DF2": [10.8, 11.6, 12.2], "r²SCAN+rVV10": [9.6, 10.6, 11.3], "optB88-vdW": [10.1, 11.0, 11.7], "range": [1.2, 1.0, 0.9]}, "unbound_at_this_structure_or_too_weakly_bound_for_a_rate_in": ["RPBE"]}, "in_rev-vdW-DF2": {"bonded": "no bond to the slab", "bonds_to_the_slab_Å": "none, and the nearest contact is 2.49 Å", "own_bonds_Å": {"C1–C5": 1.52, "C5–C8": 1.52, "C8–C11": 1.52}, "bader_charge_e": -0.07, "bader_charges_e": {"C1": 0.02, "C5": 0.05, "C8": 0.05, "C11": 0.02}, "work_function_eV": {"clean": 5.02, "with_it": 4.45}, "largest_move_of_a_slab_atom_Å": 0.01, "wavenumbers_cm-1": "32 53 58 77 97 141 166 239 260 278 420 663 752 824 905 946 1004 1047 1125 1131 1204 1222 1271 1328 1345 1347 1381 1398 1418 1420 1433 1436 2681 2697 2832 2839 2930 2934 2961 2964 3008 3008", "poses_and_their_eV_above_it_on_the_structures_mesh": [["no bond to the slab", 0.0], ["no bond to the slab", 0.02]], "structure_Å": "C1 0.00 0.00 3.51; H2 -1.02 -0.42 3.46; H3 0.59 -0.45 2.68; H4 0.47 -0.34 4.45; C5 0.00 1.52 3.42; H6 -0.54 1.84 2.49; H7 -0.61 1.95 4.24; C8 1.39 2.14 3.42; H9 1.93 1.81 2.49; H10 1.99 1.71 4.24; C11 1.38 3.66 3.50; H12 0.91 4.01 4.43; H13 2.40 4.08 3.45; H14 0.79 4.10 2.66"}, "run_times": ["a search for a fragment's poses with the learned potential PET-MAD (78 atoms): 379 s on 16 vCPUs (AMD EPYC).", "relaxations with a learned potential, and not DFT (78 atoms): 22 s on one shared H100.", "rev-vdW-DF2 relaxation of a slab, 5 runs (64 to 78 atoms): 78 to 1,302 s each on 16 vCPUs (AMD EPYC, Intel Xeon).", "rev-vdW-DF2 single point on a slab, with a search for lower electronic states, 3 runs (64 to 78 atoms): 122 to 938 s each on 16 vCPUs (AMD EPYC, Intel Xeon).", "r²SCAN+rVV10 single point on a slab, with a search for lower electronic states, 2 runs (64 to 78 atoms): 151 to 169 s each on 16 vCPUs (AMD EPYC).", "optB88-vdW single point on a slab, with a search for lower electronic states, 2 runs (64 to 78 atoms): 45 to 162 s each on 16 vCPUs (AMD EPYC, Intel Xeon).", "RPBE single point on a slab, with a search for lower electronic states, 2 runs (64 to 78 atoms): 29 to 43 s each on 16 vCPUs (AMD EPYC).", "rev-vdW-DF2 force constants of an adsorbate by finite differences in the DFT code, 3 runs (78 atoms): 645 to 2,768 s each on 16 vCPUs (AMD EPYC, Intel Xeon)."]}